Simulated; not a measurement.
{"formula": "TbFeO3", "space_group": "Pnma", "property": "the electronic and static permittivities, Born charges and optical vibrations at Γ", "method": {"name": "the dielectric response, starting from the crystal as relaxed in HSE06+D3", "program": "our DFT code", "run_in": "HSE06+D3", "as_run": ["Our DFT code calculated the response to a field and the vibrations at Γ by perturbation theory in HSE06+D3, for the relaxed crystal, in its magnetic order. The force constants come from a coarser k-mesh than usual, on which soft polar vibrations come out too soft."], "by_quantity": ["birefringence: HSE06+D3, of the electrons alone, at long wavelengths; in size", "refractive index: HSE06+D3, of the electrons alone, at long wavelengths"], "in_general": "Perturbation theory gives the electronic permittivity and, except in most magnets, the Born charges. Where it can't take the ground state's functional, another stands in. Harmonic vibrations give the ions' part. Against measurements, r²SCAN's electronic permittivity was typically 5% off (HSE06's 2%), at worst 31% high or 66% low, and the top frequency 3%. Across 120 crystals, r²SCAN's static permittivity was typically 4% off below 20, and 21% above. Our DFT code gives the electrons' response and force constants. A repeat uses VASP. Our own scripts take slopes where runs give only forces or Berry phases, impose symmetry and sum rules, find the modes, and apply Gonze and Lee's formulas.", "caveats": ["Our PAW files hold the 4f electrons of Tb in the core, as those of a trivalent ion, so its 4f moments and levels are left out unless a method treats that shell by name."]}, "notes": ["Our DFT code calculated the response to a field and the vibrations at Γ by perturbation theory in HSE06+D3, for the relaxed crystal, in its magnetic order. The force constants come from a coarser k-mesh than usual, on which soft polar vibrations come out too soft."], "structure": {"cell": {"a": 5.564, "b": 7.563, "c": 5.255}, "sites": [["Tb", "4c", 0.0681, 0.25, 0.4814], ["Fe", "4a", 0, 0, 0], ["O", "4c", 0.4633, 0.25, 0.608], ["O", "8d", 0.1966, 0.5556, 0.694]], "relaxed_in": "HSE06+D3", "starting_structure": "a measured one from the Crystallography Open Database"}, "values": {"electronic_permittivity": 5.01, "static_permittivity": 23.5, "refractive_index": 2.239, "birefringence": 0.047, "lowest_optical_vibration_at_Γ_in_cm⁻¹": 85, "highest_vibration_at_Γ_without_the_longitudinal_shift_in_cm⁻¹": 690, "highest_vibration_at_Γ_with_the_longitudinal_shift_in_cm⁻¹": 690}, "notes_on_the_results": {"notes": ["Electronic permittivity ε∞, with the ions held: 5.12 along a, 4.91 along b and 5.02 along c, with a mean of 5.01. Well below the gap and above the vibrations, the mean gives a refractive index of 2.239, and the birefringence is 0.047.", "Born charges in e, as means over directions: Tb +3.87, Fe +4.00, O1 −2.64 (principal values −3.24, −2.73 and −1.94), O2 −2.62 (principal values −3.35, −2.35 and −2.16).", "Static permittivity, with the ions free and the cell held: 22.2 along a, 23.9 along b and 24.5 along c, with a mean of 23.5. Of the 18.5 that the ions add to the mean, 2.99 comes from the vibration at 258 cm⁻¹ (kinetic energy 63% Fe and 35% O), 2.65 from that at 324 cm⁻¹ (56% Fe and 42% O) and 2.33 from that at 248 cm⁻¹ (53% O and 44% Fe). The lowest vibration that adds 0.1 or more is at 166 cm⁻¹ (38% Fe, 32% Tb and 29% O), and adds 1.67. The polar vibrations' mean frequency, weighted by what each adds and taken over inverse squares, is 241 cm⁻¹.", "Optical vibrations at Γ, without the longitudinal shift, run from 85 to 690 cm⁻¹, and number 57. The lowest one's kinetic energy is 82% Tb and 10% O, and the highest one's 100% O. With the field that a long polar wave brings, the polar vibrations reach 673 cm⁻¹ at most, so the highest frequency is still the 690 of one that isn't polar."]}, "run_times": {"this_calculation": ["Our DFT code, HSE06+D3 DFPT Γ-point phonons with their ground state (20 atoms, 24 k-points, spin-polarised): 31 min on 32 vCPUs (AMD EPYC).", "Our DFT code, HSE06 single point (20 atoms, 24 k-points, spin-polarised): 1.7 min on 16 vCPUs (AMD EPYC).", "Our DFT code, HSE06 DFPT permittivity and Born charges with their ground state (20 atoms, 24 k-points, spin-polarised): 8.3 min on 32 vCPUs (Intel Xeon).", "Together these used 21 vCPU-hours."]}}